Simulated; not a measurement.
{"formula": "BaYCuSe3", "space_group": "Cmcm", "property": "point defect", "of": {"defect": "F on Se's site", "site": ["Se", "8f", 0, 0.3648, 0.5616]}, "method": {"name": "r²SCAN+rVV10 supercell at one k-point, searched from several starting structures in PBEsol, corrected for its size, and set against HSE06's band edges", "program": "VASP 6.6.1, with our DFT code for the band edges and the permittivity, and pydefect 0.10.1 for the correction"}, "notes": ["Charges from +1 to −1 were calculated, in a supercell of 60 atoms whose images lie 10.6 Å apart. There, at one mean-value k-point, away from Γ, VASP relaxed twelve defect structures with PBEsol, and then, with r²SCAN+rVV10, the best at each charge that the defect held. A relaxation stops, often at its first step in the second functional, once it is predicted to gain under 4 meV more in the first or 8 meV in the second, and that gain is counted. One that runs out of steps may have up to 50 meV left. The size correction (after Kumagai and Oba) uses a static permittivity of 12.4 to 15.9 by axis. Of two sites it is on the one that is lowest at a charge of +1, by 0.12 eV in PBEsol. Its other charges were started only there, and on another site its levels may differ.", "F₂ is taken as no richer than at 1000 K and 1 bar, and all else is at 0 K.", "Only the nearest neighbours are listed, so longer bonds may be left out.", "The remaining notes are on the crystal's structure and ground state.", "r²SCAN+rVV10 puts Cu's and Ag's filled d levels too high, so such a compound's gap is typically 0.6 to 1.1 eV too narrow, and can close."], "structure": {"cell": {"a": 4.148, "b": 13.908, "c": 10.591}, "sites": [["Ba", "4c", 0, 0.2538, 0.25], ["Y", "4a", 0, 0, 0], ["Cu", "4c", 0, 0.533, 0.25], ["Se", "4c", 0, 0.9321, 0.25], ["Se", "8f", 0, 0.3648, 0.5616]], "relaxed_in": "r²SCAN+rVV10", "starting_structure": "a calculated one from the Materials Project"}, "values": {"host_band_gap_eV": 1.78, "stable_charges": [1, 0], "transition_levels": [{"charges": "+1/0", "above_valence_band_eV": 1.74, "below_conduction_band_eV": 0.04, "kind": "shallow donor"}], "formation_energy_with_fermi_level_at_valence_band_top_eV": {"+1": 0.67, "0": 2.41, "-1": 4.6}, "formation_energy_with_fermi_level_in_mid_gap_eV": 1.56, "growth_for_these_energies": {"favours_the_defect": "most", "chemical_potentials_from_elements_at_0_K_eV": {"F": -4.76, "Se": -1.24}, "in_equilibrium_with": ["elemental Cu", "solid BaY₂Se₄ from the Materials Project", "solid BaSe from the Materials Project", "solid YF₃ from the Materials Project"]}}, "ground_state": {"method": "r²SCAN+rVV10", "program": "our DFT code", "energy_above_hull_meV_per_atom": 0, "magnetic_order": "none"}, "notes_on_the_results": {"notes": ["Aligned by the mean electrostatic potential, HSE06's valence-band top lies 0.50 eV below r²SCAN+rVV10's, and its conduction-band bottom 0.09 eV above r²SCAN+rVV10's, whose gap is 1.19 eV with the supercell's settings. Unless it is said below, a deep level stays put while those edges move, so its depth changes by that edge's shift.", "The level (+1/0) is shallow: no deeper state of its electron was found by a search that began in PBEsol, and a hydrogen-like model with a calculated band mass of 0.57 free-electron masses binds it by roughly 0.038 eV. No negative state was found to be stable in the gap (though the crossing (+1/−1) lies only 0.19 eV inside the conduction band).", "At a charge of +1, it has 2 Y at 2.29 Å, where Se had 1 Cu at 2.45 Å, 2 Y at 2.87 Å and 2 Ba at 3.32 Å (of which 2 Ba are now 4.00 Å away and 1 Cu is now 2.87 Å away), and lies 0.8 Å off the site.", "At a charge of −1 it or the atoms near it can rearrange, but the best such structure that was found misses being stable by 0.42 eV where it comes nearest: it has 2 Y at 2.31 Å and 1 Ba at 2.72 Å, where Se had 1 Cu at 2.45 Å, 2 Y at 2.87 Å and 2 Ba at 3.32 Å (of which 2 Ba are now 4.38 Å away and 1 Cu is now 3.15 Å away), and lies 1.3 Å off the site.", "At a charge of −1 the extra electrons spread widely from each of the search's usual starting structures that settled in PBEsol, whose conduction band lies too low. So four distorted starting structures were relaxed again at a k-point where that band lies 0.48 eV higher. The lowest structure that kept those electrons localised was relaxed in r²SCAN+rVV10 at the usual k-point, and kept them there too."], "on_the_method": {"known_error": "Twenty donors' levels were 0.15 eV from measured ones on average, but the seven deeper than 0.1 eV were 0.4 off and the worst 1.4; formation energies were 0.5 eV off for Schottky and Frenkel pairs, nearly all in halides, and a like calculation of neutral oxygen vacancies was 0.8 eV off."}}, "run_times": {"this_property": ["Our DFT code, r²SCAN single point, 2 runs (12 atoms): 16 s (144 k-points) and 19 s (48 k-points) on 4 vCPUs (AMD EPYC).", "Our DFT code, r²SCAN single point with band energies, 2 runs (12 atoms, 48 k-points): 17 s (bands at 8 k-points) and 29 s (bands at 52 k-points) on 4 vCPUs (AMD EPYC).", "Our DFT code, HSE06 single point with band energies (12 atoms, 81 k-points, bands at 2 k-points): 4.0 min on 16 vCPUs (AMD EPYC).", "Our DFT code, r²SCAN single point with band energies (12 atoms, 96 k-points, bands at 4 k-points): 18 s on 4 vCPUs (AMD EPYC).", "Our DFT code, r²SCAN DFPT Γ-point phonons, permittivity and Born charges with their ground state (12 atoms, 96 k-points, further k-points of its own for the field's response): 79 s on 16 vCPUs (AMD EPYC).", "pydefect, finite-size charge corrections, 12 runs: 2 to 3 s each on 4 vCPUs (AMD EPYC), summing to 29 s.", "Its runs, timed or not, include those on the perfect crystal, and any on an element, but not those behind its hull of competing phases."]}}